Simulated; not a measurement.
{"formula": "NaF", "space_group": "Fm-3m", "property": "the optical frequencies, with the atoms that move in each", "method": {"name": "lattice dynamics at Γ, starting from the crystal as relaxed in OFR2", "program": "VASP 6.6.1", "run_in": "OFR2", "as_run": ["VASP calculated the vibrations at Γ from displacements in OFR2, for the relaxed crystal."], "in_general": "The harmonic frequencies at the zone centre of the primitive cell are calculated in the ground state's own method and magnetic order, for a metal or an insulator. They leave out the longitudinal shift, anharmonicity and the rest of the zone, so they can't show that a crystal is stable. Against 15 or more crystals' measurements, r²SCAN's and HSE06's highest frequency was typically 2 or 3% off, more if soft. Our DFT code gives the force constants, or VASP the forces on displaced atoms, from which our own scripts take them. The scripts impose the crystal's symmetry and the acoustic sum rule, and find the modes."}, "notes": ["VASP calculated the vibrations at Γ from displacements in OFR2, for the relaxed crystal."], "values": {"lowest_optical_vibration_at_Γ_in_cm⁻¹": 264, "highest_vibration_at_Γ_without_the_longitudinal_shift_in_cm⁻¹": 264}, "structure": {"cell": {"a": 4.592}, "sites": [["Na", "4a", 0, 0, 0], ["F", "4b", 0.5, 0.5, 0.5]], "relaxed_in": "OFR2", "starting_structure": "a measured one from the Crystallography Open Database"}, "notes_on_the_results": {"notes": ["Optical vibrations at Γ in cm⁻¹: 264 (×3). Its kinetic energy is 55% F and 45% Na. In a polar crystal these are the transverse frequencies.", "Each element's frequency in cm⁻¹, if one of its atoms moved in every primitive cell, all in step, with the other atoms held, as a root mean square over sites and directions: Na 178 and F 195. That leaves out the forces between an atom and its own copies, the nearest 3.2 Å away, so an atom that moved alone could be far faster. The root mean square of all the frequencies at Γ, with the three acoustic ones as zero, is 187 cm⁻¹."]}, "run_times": {"this_calculation": ["VASP, OFR2 forces in one displaced cell for Γ phonons, 4 runs (2 atoms, 7×7×7 k-mesh): 16 to 26 s each on 16 vCPUs (AMD EPYC), summing to 83 s."]}}